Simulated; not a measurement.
{"formula": "SrCa4Rh", "space_group": "Immm", "property": "plasma frequency and Fermi velocity", "method": {"name": "r²SCAN", "program": "The DFT code and BoltzTraP2 26.3.1", "known_error": "In our tests on 28 metals, its plasma frequencies missed the measured ones by 13% in the median and were mostly too high, most of all in the magnets Fe and FeSn, at 1.7 and 2.6 times the measured."}, "notes": ["BoltzTraP2 interpolated the bands from 1455 irreducible k-points. The sums over the Fermi surface are at 300 K, without spin–orbit coupling. The plasma frequency is Drude's, unscreened. All electrons are taken to have one mean free path λ, which isn't calculated. Correlations that make electrons heavier are left out."], "structure": {"cell": {"a": 6.415, "b": 7.959, "c": 17.934}, "sites": [["Sr", "4i", 0, 0, 0.2054], ["Ca", "4g", 0, 0.2218, 0], ["Ca", "4j", 0.5, 0, 0.3521], ["Ca", "8l", 0, 0.2395, 0.4014], ["Rh", "4f", 0.2724, 0.5, 0]], "relaxed_in": "r²SCAN", "starting_structure": "a calculated one from the Alexandria database"}, "values": {"plasma_frequency_eV": 3.11, "rms_fermi_velocity_1e5_m_per_s": 4.31, "resistivity_times_mean_free_path_1e-16_ohm_m2": 22.8, "lowest_plasma_frequency_eV": 2.7, "highest_plasma_frequency_eV": 3.72, "resistivity_times_mean_free_path_along_best_axis_1e-16_ohm_m2": 16.8, "resistivity_times_mean_free_path_along_worst_axis_1e-16_ohm_m2": 29.4}, "ground_state": {"method": "r²SCAN", "program": "dft", "energy_above_hull_meV_per_atom": 39, "magnetic_order": "none"}, "notes_on_the_results": {"notes": ["The plasma frequency is 3.72 eV along a, 2.82 along b and 2.70 along c, with a root mean square of 3.11. On their own k-mesh, these sums have 0.76 states per eV and atom at the Fermi level.", "The resistivity times λ is 16.8 × 10⁻¹⁶ Ω m² along a, 26.3 along b and 29.4 along c, with a harmonic mean of 22.8."]}, "run_times": {"this_property": ["r²SCAN single point with band energies, 9 runs (12 atoms, 120 k-points): from 11 s (bands at 34 k-points) to 82 s (bands at 1,455 k-points) on 16 vCPUs (AMD EPYC), summing to 5.0 min.", "BoltzTraP2, band interpolation and Boltzmann transport, 5 runs (12 atoms): from 2 s (8 bands, 34 irreducible k-points) to 11 s (9 bands, 1,455 irreducible k-points) on 4 vCPUs (AMD EPYC), summing to 23 s.", "Together these used 81 vCPU-minutes."]}}